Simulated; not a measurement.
{"formula": "Mg4GaSn", "space_group": "C2/m", "property": "optical response and colour of a metal", "method": {"name": "r²SCAN", "program": "dft", "known_error": "In our tests on 21 metals, its reflectance near 633 nm missed the measured one by 4 percentage points in the median, but by 19 to 28 in copper, TiN and AuAl₂, and in an earlier test by 38 in VN."}, "notes": ["The spectrum is that of independent particles, without local fields or spin–orbit coupling. The free electrons' damping isn't calculated, but taken as 0.1 eV. The transitions between bands are smeared by 0.1 eV, and their lifetimes, which would smooth peaks and dips, are left out.", "A reflectance is a flat surface's at normal incidence, and the colour is that of its mirror reflection in daylight. They and ε are means over polarisations. The film is free-standing and has that mean ε, and the sunlight is AM1.5G. The sphere is far smaller than the wavelength, and a value for a range is a mean over photon energy. The dip is the lowest clear local minimum from 390 to 750 nm, and its place is only rough.", "The lowest plasmon is taken as the first energy at which ε₁ rises through zero with an ε₂ under 2, or under 5 if that zero is sharp. The strongest peak of energy loss can lie far higher. Over 8 eV ε₁ often grazes zero, so the plasmon can be many eV wide, and another zero could have counted. Its energy hasn't been tested against measurement."], "structure": {"cell": {"a": 9.871, "b": 4.299, "c": 6.428, "beta": 109.62}, "sites": [["Mg", "4i", 0.3349, 0, 0.1627], ["Mg", "4i", 0.3399, 0, 0.6793], ["Ga", "2a", 0, 0, 0], ["Sn", "2c", 0, 0, 0.5]], "relaxed_in": "r²SCAN", "starting_structure": "a calculated one from the Alexandria database"}, "values": {"unscreened_plasma_energy_of_free_electrons_eV": 7.57, "least_unscreened_plasma_energy_over_polarisations_eV": 7.23, "polarisation_of_plasmon_and_onset": "none, as they are those of the mean ε", "lowest_plasmon_eV": 12.49, "interband_onset_eV": null, "reflectance_percent": {"450 nm": 82, "550 nm": 80, "633 nm": 74, "650 nm": 72}, "permittivity_at_633_nm": {"ε1": -15, "ε2": 34}, "dip_in_reflectance": {"wavelength_nm": 690, "reflectance_percent": 69}, "interband_ε2": {"0.5 eV": 111, "0.75 eV": 53, "1 eV": 33, "1.25 eV": 37, "1.5 eV": 29, "2 eV": 34, "3 eV": 8.1, "5 eV": 1.5}, "plasmonic_quality_−ε1/ε2_at_633_nm": 0.44, "colour_CIELAB": {"L*": 91, "a*": -2, "b*": -3, "C*": 3}, "sunlight_absorbed_by_an_opaque_piece_percent": 20, "daylight_through_a_10_nm_film_percent": 11, "width_of_hyperbolic_range_eV": 0.0, "absorption_of_a_small_sphere_in_water_um2_per_um3": {"400 to 700 nm": 6.4, "700 to 1350 nm": 2.9}, "mean_interband_ε2_from_800_to_2500_nm": 47}, "ground_state": {"method": "r²SCAN", "program": "dft", "energy_above_hull_meV_per_atom": 129, "magnetic_order": "none"}, "notes_on_the_results": {"notes": ["The free electrons' plasma energy is 7.57 eV (7.9 at 3° from a, 7.5 nearly perpendicular to the ab plane and 7.2 along b). With the transitions between bands, the lowest plasmon lies at 12.49 eV, where the mean ε₁ rises through zero and ε₂, with the free electrons' part, is 0.10.", "Up to 8 eV, the mean ε₂ of the transitions between bands has a local peak of 34 at 2.0 eV. It is already over 1 at 0.3 eV, the lowest energy that is looked at, so no onset is given. A clear window, in which it stays under 1 just above the plasmon, is looked for only where the plasmon lies under 5 eV.", "At 633 nm, by axis, ε is −28 + 26i along a, −27 + 26i perpendicular to the ab plane and 10 + 50i along b. Depending on the polarisation, the reflectance runs from 65 to 80%, a contrast of 15 points.", "Between 0.5 and 5 eV, a small sphere of it in water absorbs with its most prominent peak at 1.75 eV, where its cross-section for each volume is 6.0 μm² per μm³ and ε is −0.82 + 17i for the polarisation that absorbs most. By 5 eV that cross-section has risen further, to 94. The sphere's plasmon needs ε₁ near −3.5 and a small ε₂.", "From 1.76 eV to 2.00 eV, ε₁ is negative for one polarisation and positive for another. But to count as hyperbolic it has to be larger in size than ε₂ in both, and no such range is 0.05 eV wide. Within that stretch it comes nearest at 1.84 eV, where ε is −29 + 27i nearly perpendicular to the ab plane and 13 + 23i along b."]}, "run_times": {"this_property": ["r²SCAN single point with independent-particle optics (6 atoms, 480 k-points, 240-point k-mesh for the optics, 73 bands, k·p interpolation between the k-points): 1.8 min on 4 vCPUs (Intel Xeon)."]}}